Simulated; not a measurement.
{"formula": "Ba2MnScO6", "space_group": "Fm-3m", "property": "relaxed structure and formation energy", "method": {"name": "r²SCAN+U (U = 1.7 eV on Mn)", "program": "dft", "known_error": "On oxides and halides with a U in our tests, it missed measured formation enthalpies by 0.03 eV per atom and volumes by 1% on average. Its competing phases and elements may have used any of our builds. Put on one zero, their energies agreed within 0.13 meV per atom in nine of ten, but about one magnetic run in fifty ended in another state."}, "notes": ["A learned potential took the relaxation's first steps, and DFT finished it. No distortion of lower symmetry was looked for, except any that an order of spins or orbitals brings, so the crystal may be unstable against one.", "The hull is built from a list of measured and predicted phases of these elements, in the same method. Most of those were relaxed by a learned potential and then loosely by DFT, which in a few left the potential's cell as it was.", "The energies of the metals with a U, and of O₂, F₂ and Cl₂, each have a shift that is fitted to measured formation enthalpies.", "The states at the Fermi level are averaged over about 0.1 eV.", "The formation energy is relative to bcc Ba, Mn's fitted energy, hcp Sc (ferromagnetic in r²SCAN, unlike the real metal; the moments lower that metal by about 40 meV per Sc atom) and O₂'s fitted energy.", "Our list of phases has no other structure of this formula, so none was compared.", "r²SCAN+U can choose the wrong magnetic order, or give one to a crystal that really has none."], "caution": "Some of these results are doubtful; see the notes after them.", "structure": {"cell": {"a": 8.063}, "sites": [["Ba", "8c", 0.25, 0.25, 0.25], ["Mn", "4a", 0, 0, 0], ["Sc", "4b", 0.5, 0.5, 0.5], ["O", "24e", 0.2381, 0, 0]], "relaxed_in": "r²SCAN+U (U = 1.7 eV on Mn)", "before_relaxation": {"source": "a calculated one from the Alexandria database", "space_group": "Fm-3m", "cell": {"a": 8.167}, "sites": [["Ba", "8c", 0.25, 0.25, 0.25], ["Mn", "4a", 0, 0, 0], ["Sc", "4b", 0.5, 0.5, 0.5], ["O", "24e", 0.2396, 0, 0]]}}, "values": {"formation_energy_eV_per_atom": -2.858, "energy_above_hull_meV_per_atom": 37, "band_gap_eV": 0.0, "states_at_fermi_level_per_eV_per_atom": 0.4, "unenhanced_sommerfeld_coefficient_mJ_per_K2_per_mol_of_atoms": 0.93, "density_g_per_cm3": 5.96, "volume_Å3_per_atom": 13.1, "magnetic_order": "ferromagnetic", "kind_of_order_is_decided_in_this_method": true, "net_moment_μB_per_formula_unit": 4.0, "dimensions_of_bonding": 3, "is_polar": false, "nearest_neighbours_Å": {"Mn–O": 1.92, "Sc–O": 2.11, "Ba–O": 2.85}, "neighbours": {"Ba": "12 O at 2.85 Å [BaO₁₂ cuboctahedron]", "Mn": "6 O at 1.92 Å [MnO₆ octahedron]", "Sc": "6 O at 2.11 Å [ScO₆ octahedron]", "O": "1 Mn at 1.92 Å, 1 Sc at 2.11 Å (Mn–O–Sc 180°) and 4 Ba at 2.85 Å"}, "shortest_distances_of_other_pairs_Å": {"Ba–Mn": 3.49, "Ba–Sc": 3.49}, "lowest_mixture_of_other_formulas": [{"formula": "Ba4Mn3ScO12", "space_group": "R-3m", "share_of_atoms": 0.667, "formation_energy_eV_per_atom": -2.724, "structure_is_by_analogy": true}, {"formula": "BaSc2O4", "space_group": "C2/c", "share_of_atoms": 0.233, "formation_energy_eV_per_atom": -3.687, "structure_is_from": "the Materials Project"}, {"formula": "BaO2", "space_group": "I4/mmm", "share_of_atoms": 0.1, "formation_energy_eV_per_atom": -2.186, "structure_is_from": "the Materials Project"}], "energy_above_that_mixture_meV_per_atom": 37}, "notes_on_the_results": {"notes": ["Through its 12 O, Ba shares faces with 6 Ba, 4 Mn and 4 Sc, and corners with 12 Ba. Through its 6 O, Mn shares faces with 8 Ba, and corners with 6 Sc. Through its 6 O, Sc shares faces with 8 Ba, and corners with 6 Mn.", "The Mn ions lie on a symmetry axis and, by a rough count from the net moment, may have their d level partly filled. Uniform strains that split it led to no clearly lower state, but no run started from a Jahn–Teller distortion that alternates from ion to ion. So r²SCAN+U could have missed a gap that needs such a distortion, or an order of the orbitals or charges.", "Occupations of the d shells' natural orbitals, out of 1 for each spin, with U = 1.7 eV on Mn: Mn, majority 0.99 × 3, 0.46 × 2 and minority 0.33 × 2, 0.15 × 3.", "The electrons with a U may settle in several states, and this is the lowest that a search found in this cell.", "The crystal comes out as a metal with its U, which suits insulators: a U favours moments, and an order of charges or orbitals that would open a gap can be missed."]}, "run_times": {"relaxation_and_ground_state": ["The learned potential PET-OMat, first guess at the structure, which DFT may not use (10 atoms): 7 s on 4 vCPUs (Intel Xeon).", "r²SCAN+U single point, 25 runs (spin-polarised): from 6 s (10 atoms, 4×4×4 k-mesh, light settings) to 40 s (20 atoms, 108 k-points, light settings) on 4 vCPUs (Intel Xeon), summing to 6.4 min.", "r²SCAN+U single point, 4 runs (spin-polarised): from 13 s (40 atoms, 64 k-points, light settings) to 53 s (40 atoms, 256 k-points) on 16 vCPUs, summing to 2.0 min.", "r²SCAN+U search for the lowest filling of the orbitals, 2 runs (10 atoms, 3×3×3 k-mesh, spin-polarised, light settings): 5 to 9 s each on 4 vCPUs (Intel Xeon).", "r²SCAN+U relaxation, 3 runs (spin-polarised): from 11 s (10 atoms, 7×7×7 k-mesh, 5 steps) to 43 s (20 atoms, 150 k-points, 5 steps) on 16 vCPUs, summing to 96 s.", "r²SCAN+U single point (10 atoms, 6×6×6 k-mesh, light settings): 6 s on 4 vCPUs (Intel Xeon).", "r²SCAN+U single point with band energies (10 atoms, 1,024 k-points, bands at 72 k-points, spin-polarised): 9 s on 16 vCPUs (Intel Xeon).", "r²SCAN+U single point with band energies (10 atoms, 1,024 k-points, bands at 5 k-points, spin-polarised): 21 s on 4 vCPUs (Intel Xeon).", "Together these used 88 vCPU-minutes."]}}